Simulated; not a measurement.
{"formula": "Sb2Te3", "space_group": "R-3m", "property": "the elastic constants, and the bulk, shear and Young's moduli", "method": {"name": "small strains, starting from the crystal as relaxed in OFR2", "program": "VASP 6.6.1", "run_in": "OFR2", "as_run": ["VASP strained the relaxed crystal, in OFR2."], "by_quantity": ["bulk modulus: OFR2, Hill's mean"], "in_general": "The cell is strained slightly along each independent direction, its atoms are relaxed, and the elastic constants are read from the stresses, in the ground state's own method and magnetic order. The moduli are Hill's means for a dense polycrystal at 0 K. They say how a perfect crystal gives at first, and nothing of when it yields or breaks. Our DFT code, VASP or ABINIT gives the forces and stresses, and our own scripts fit the constants to them. Outside our DFT code they also relax the atoms, and they correct VASP's stress for its cutoff."}, "notes": ["VASP strained the relaxed crystal, in OFR2."], "caution": "Some of these results are doubtful; see the notes after them.", "values": {"bulk_modulus_in_GPa": 22, "shear_modulus_in_GPa": 15, "Young's_modulus_in_GPa": 36}, "structure": {"cell": {"a": 4.264, "c": 31.374}, "sites": [["Sb", "6c", 0, 0, 0.396], ["Te", "3a", 0, 0, 0], ["Te", "6c", 0, 0, 0.2168]], "relaxed_in": "OFR2", "starting_structure": "a measured one from the Crystallography Open Database"}, "notes_on_the_results": {"notes": ["Elastic constants in GPa (atoms relaxed under strains of about 1%, x along a and y in the plane of a and b): C₁₁ = 68.3, C₁₂ = 18.1, C₁₃ = 11.6, C₃₃ = 18.2, C₄₄ = 11.8, C₁₄ = −5.9.", "A polycrystal, by Hill's mean: bulk modulus 21.7 GPa, shear modulus 14.9 GPa, Young's modulus 36.3 GPa, Poisson's ratio 0.22. The crystal is so anisotropic that the mean is only a rough guide, since Reuss's and Voigt's bounds put the bulk modulus between 17.1 and 26.4 GPa and the shear modulus between 12.4 and 17.3 GPa."]}, "run_times": {"this_calculation": ["The learned potential PET-OMat, finite-difference Hessian to precondition DFT's relaxation, 5 runs (5 atoms): 9 to 10 s each on 4 vCPUs (AMD EPYC), summing to 49 s.", "VASP, OFR2 relaxation in a fixed cell for the elastic constants, 5 runs (5 atoms, 16×16×16 k-mesh, 3 steps): 10 min to 2.1 h each on 32 vCPUs (AMD EPYC), summing to 5.5 h.", "VASP, OFR2 single point for the elastic constants (5 atoms, 16×16×16 k-mesh): 6.7 min on 16 vCPUs (AMD EPYC).", "Together these used 177 vCPU-hours."]}}